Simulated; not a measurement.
{"formula": "Cu3V(PO4)4", "space_group": "Pm", "property": "magnetic moments under pressure", "method": {"name": "r²SCAN, from cells of slightly less and more volume with the shape and atoms relaxed, at 0 K", "program": "dft", "known_error": "In our tests of r²SCAN on three strongly magnetic metals, the net moment's fall with pressure was within 12% of the measured one in two of them, but three times too small in YFe₂, and in 29 crystals whose d ln m/d ln V was 1 or more, another meta-GGA found no magnetic order in half, and typically differed by a factor of two in the rest."}, "notes": ["The remaining notes are on the crystal's structure and ground state.", "Without a U, r²SCAN can turn an insulating oxide or halide with moments into a metal.", "r²SCAN can give a metal moments that are too large, or that the real one lacks, and can choose the wrong order."], "caution": "The crystal's structure or ground state is in some doubt; see the notes after the results.", "values": {"log_moment_slope_with_log_volume": -0.02, "hydrostatic_bulk_modulus_GPa": 58.3}, "structure": {"cell": {"a": 4.777, "b": 5.793, "c": 9.631, "beta": 90.27}, "sites": [["Cu", "1a", 0, 0, 0], ["Cu", "1a", 0.3537, 0, 0.51], ["Cu", "1b", 0.5218, 0.5, 0.9488], ["V", "1b", 0.8923, 0.5, 0.4468], ["P", "1a", 0.547, 0, 0.8191], ["P", "1a", 0.8621, 0, 0.3147], ["P", "1b", 0.3154, 0.5, 0.6326], ["P", "1b", 1.0474, 0.5, 0.1255], ["O", "1a", 0.1754, 0, 0.3375], ["O", "1a", 0.2327, 0, 0.8408], ["O", "1a", 0.5949, 0, 0.6618], ["O", "1a", 0.7714, 0, 0.1658], ["O", "1b", 0.0908, 0.5, 0.2926], ["O", "1b", 0.2866, 0.5, 0.7855], ["O", "1b", 0.6205, 0.5, 0.5841], ["O", "1b", 0.7329, 0.5, 0.1138], ["O", "2c", 0.1995, 0.2895, 0.0671], ["O", "2c", 0.1495, 0.3024, 0.5565], ["O", "2c", 0.7058, 0.2052, 0.8889], ["O", "2c", 0.7286, 0.216, 0.3925]], "relaxed_in": "r²SCAN", "starting_structure": "a calculated one from the Alexandria database"}, "ground_state": {"method": "r²SCAN", "program": "dft", "energy_above_hull_meV_per_atom": 86, "magnetic_order": "ferrimagnetic", "kind_of_order_is_decided_in_this_method": false}, "notes_on_the_results": {"notes": ["With 2% less and more volume (steps of 0.02 in ln V), and the shape and atoms relaxed, in the same magnetic order, the pressure changes by +1.24 and −1.09 GPa, which is a bulk modulus of 58.3 GPa. Each 1% of volume changes a by 0.36%, b by 0.36% and c by 0.28%, and the angles too.", "The integral of the spin density's size, which is 0.17 μB per atom, changes by +0.06% when squeezed and by 0.00% when stretched, so d ln m/d ln V is −0.02. The net moment doesn't change.", "The remaining notes are on the crystal's structure and ground state.", "The crystal's relaxation moved far from the starting structure.", "The magnetic order is undecided, since the lowest states are too close to rank with confidence."]}, "run_times": {"this_property": ["r²SCAN relaxation in a fixed cell, 7 runs (24 atoms, 336 k-points, spin-polarised): from 2.0 min (5 steps) to 4.1 min (8 steps) on 16 vCPUs (AMD EPYC), summing to 23 min."]}}